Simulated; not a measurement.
{"formula": "Li", "space_group": "Im-3m", "property": "sound speeds, the Debye temperature, and rough estimates of the thermal conductivity", "method": {"name": "Christoffel's equation for sound, starting from the crystal as relaxed in MS2", "program": "VASP 6.6.1", "in_general": "The elastic constants, from strained cells in the ground state's own method, give the speeds and the Debye temperature. Cahill's model gives the conductivity of a glass, and Slack's formula a rough one for the crystal, with no scattering calculated and the anharmonicity guessed from Poisson's ratio. In our test on 51 measured crystals, with r²SCAN's elastic constants, Slack's was typically off by a factor of 2.6, either way. The ground state's own program gives the stresses. Our own scripts fit the elastic constants to them, and apply the published formulas."}, "caution": "Some of these results are doubtful; see the notes after them.", "structure": {"cell": {"a": 3.43}, "sites": [["Li", "2a", 0, 0, 0]], "relaxed_in": "MS2", "starting_structure": "a measured one from the Crystallography Open Database"}, "values": {"longitudinal_sound_speed_of_a_polycrystal_in_km/s": null, "shear_sound_speed_of_a_polycrystal_in_km/s": null, "Debye_mean_of_the_sound_speeds_in_km/s": null, "highest_sound_speed_in_any_direction_in_km/s": null, "lowest_sound_speed_in_any_direction_in_km/s": null, "acoustic_impedance_of_a_polycrystal_in_MRayl": null, "Debye_temperature_from_the_elastic_constants_in_K": null, "least_lattice_thermal_conductivity_at_300_K_by_Cahill's_model_in_W/(m_K)": null, "lattice_thermal_conductivity_at_300_K_by_Slack's_formula_in_W/(m_K)": null}, "notes_on_the_results": {"notes": ["Sound, from the elastic constants by VASP's MS2: there are no speeds to give.", "Elastic constants in GPa (atoms relaxed under strains of about 2%): C₁₁ = 12.3, C₁₂ = 14.0, C₄₄ = 9.9.", "The crystal is mechanically unstable, and has no moduli: a strain in the proportions ε₁ = ε₂ = −0.5, ε₃ = 1 lowers its energy. That strain's stiffness is so near zero that a small error could reverse this."]}, "run_times": {"this_calculation": ["The learned potential PET-OMat, finite-difference Hessian to precondition DFT's relaxation, 2 runs (1 atom): 1 s each on 4 vCPUs (AMD EPYC).", "VASP, MS2 relaxation in a fixed cell for the elastic constants, 2 runs (1 atom, 27×27×27 k-mesh, 1 step): 3.1 to 3.4 min each on 16 vCPUs (AMD EPYC).", "Together these used 1.7 vCPU-hours."]}}